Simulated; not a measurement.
{"reaction": "PbBr3 → PbBr2 + Br", "what": "Loss of Br from lead tribromide as a radical, in the gas", "about": "Each species is calculated as one uncharged molecule in vacuum, in its lowest form found, whatever its form in a real solid, liquid or vapour. Molecules are chosen to fill series, and some have never been made.", "series": ["Loss of Br from MBr3 as a radical, in the gas", "Loss of X from PbX3 as a radical, in the gas", "Loss of Br from PbBrₙ as a radical, in the gas"], "method": {"program": "The DFT code, in Gaussian basis sets, with all electrons and scalar relativity (X2C).", "structures": "Shapes, conformers and spins were searched with the learned potential OrbMol-v2. The lowest few of each spin were then relaxed in PBE0-D3(BJ), which also gave the harmonic vibrations. That used x2c-TZVPPall on C and H, and the energies' basis on other atoms.", "energies": "Single points on those structures, each with a search for lower electronic states, in x2c-TZVPPall (quadruple zeta from K on) with added diffuse functions, and with no counterpoise correction. Open shells are unrestricted, and so is a singlet where that lowers it. Each species has the spin that is lowest in ωB97M-V, which is the main method. ωB97M(2) is a double hybrid.", "CCSD(T)": "On restricted Hartree–Fock orbitals, in x2c-TZVPPall, plus MP2's change on going to x2c-QZVPPall with added diffuse functions. Hf to Hg instead have cc-pwCVTZ-PP and cc-pwCVQZ-PP, with core potentials. The valence is correlated, with any shells just under it, and the rest is frozen. It isn't extrapolated to a complete basis.", "thermal_terms": "An ideal gas at 1 bar, of rigid rotors with PBE0-D3(BJ)'s unscaled harmonic vibrations. The entropy of modes under about 100 cm⁻¹ is damped by Grimme's formula. Only one conformer counts, so entropies and free energies of floppy molecules are rough. All the methods share these terms, and the spin–orbit shift.", "charges_and_bond_orders": "Intrinsic charges and spin populations come from the DFT code's own form of intrinsic atomic orbitals, and bond orders are Wiberg–Mayer indices in similar orbitals.", "spin_orbit_coupling": "Its shift is that of self-consistent two-component PBE0, in a triple-zeta basis with spin–orbit core potentials on heavy atoms. A light degenerate radical has its first-order lowering instead, and a free F, Cl or Br atom has its hydride's shift plus that lowering (an atom's from the DFT code's built-in PBE atom)."}, "check_against_measurements": "On 36 measured main-group bond enthalpies (nearly all to H, halogens or alkyls, and none of them to Ga or In), ωB97M-V is off by a mean of 10 kJ/mol (3.1%), and passes the marks that were set beforehand. Its changes between like molecules are 18% off, and 40 of the 40 clear ones have the right sign. The other methods' mean errors are PBE0-D3(BJ) 4.7% on 39, r²SCAN-D4 5.4% on 39, ωB97M(2) 3.3%, CCSD(T) 3.3% on 38. Cases that the two ωB97M functionals were probably fitted to don't count for those.", "check_of_the_search": "Of 139 random reactions that were searched again, with 2.5 times the effort and other random starts, 0 of 263 species and 2 of 32 saddles came out over 4 kJ/mol lower. The largest fall in a barrier was 41 kJ/mol (13%). The reaction enthalpies moved by a mean of 0.1 kJ/mol (0.04%). That leaves out 1 whose repeat hadn't ended.", "products_less_reactants": {"enthalpy_at_298_K_kJ_per_mol": {"ωB97M-V": 71.5, "PBE0-D3(BJ)": 92.6, "r²SCAN-D4": 102.1, "ωB97M(2)": 73.6, "CCSD(T)": 69.6}, "agreement": "The 5 values agree on its sign. They span 32 kJ/mol, or 45% of ωB97M-V's.", "its_parts_kJ_per_mol": {"ωB97M-V electronic energy": 87.8, "spin–orbit shift": -14.9, "PBE0-D3(BJ) zero-point energy": -1.5, "heating to 298 K": 0.1}, "PBE0-D3(BJ)_entropy_at_298_K_J_per_mol_K": 121, "ωB97M-V_Gibbs_energy_at_1_bar_kJ_per_mol": {"298 K": 35, "500 K": 9, "700 K": -18}, "D3(BJ)_dispersion's_part_of_PBE0's_value_kJ_per_mol": 6.5}, "the_broken_bond_in_PBE0-D3(BJ)": {"ligand": "Br", "distances_Å": {"Pb–Br": 2.597}, "bond_order": 0.86, "relaxed_force_constant_N_per_m": 130, "ligand's_intrinsic_charge_e": -0.26, "ligand's_Bader_charge_e": -0.4, "electronic_energy_to_part_the_unrelaxed_fragments_kJ_per_mol": 112, "their_relaxation_afterwards_kJ_per_mol": {"the rest": -4, "the ligand": 0}}, "ceilings_on_the_rate": {"method": "A rough ceiling, as no path was searched: the equilibrium constant, times the rate at which the two products would rejoin if every collision of hard spheres 5 Å across did so, and at most kT/h. A barrier to rejoining, a change of spin or the need to line up makes the real rate lower, perhaps by powers of ten. It's the forward rate alone, in the high-pressure limit, so a small molecule at a reactor's pressure can be far slower, and a surface far faster. The rates aren't checked against measurements, and an error of 10 kJ/mol changes one 8-fold at 300 °C. The methods share their entropies, whose error can be tenfold too, and isn't in the spread.", "200 °C": {"log10_of_the_rate_per_s": {"ωB97M-V": 8.3, "PBE0-D3(BJ)": 6.0, "r²SCAN-D4": 4.9, "ωB97M(2)": 8.1, "CCSD(T)": 8.5}, "spread_across_methods_in_powers_of_ten": 3.6, "in_ωB97M-V": {"set_by": "the products' parting", "ΔH_kJ_per_mol": 71, "log10_of_the_prefactor_of_exp(−ΔH/RT)_per_s": 16.1}}, "300 °C": {"log10_of_the_rate_per_s": {"ωB97M-V": 9.7, "PBE0-D3(BJ)": 7.8, "r²SCAN-D4": 6.9, "ωB97M(2)": 9.5, "CCSD(T)": 9.9}, "spread_across_methods_in_powers_of_ten": 3.0, "in_ωB97M-V": {"set_by": "the products' parting", "ΔH_kJ_per_mol": 70, "log10_of_the_prefactor_of_exp(−ΔH/RT)_per_s": 16.1}}, "400 °C": {"log10_of_the_rate_per_s": {"ωB97M-V": 10.7, "PBE0-D3(BJ)": 9.0, "r²SCAN-D4": 8.3, "ωB97M(2)": 10.5, "CCSD(T)": 10.8}, "spread_across_methods_in_powers_of_ten": 2.5, "in_ωB97M-V": {"set_by": "the products' parting", "ΔH_kJ_per_mol": 70, "log10_of_the_prefactor_of_exp(−ΔH/RT)_per_s": 16.1}}}, "species": [{"species": "PbBr3", "name": "lead tribromide", "formula": "Br3Pb", "spin": "doublet", "⟨S²⟩_in_ωB97M-V": 0.764, "starts_relaxed": {"by the learned potential": 16, "by DFT, until clearly higher": 3}, "in_PBE0-D3(BJ)": {"bonds_to_the_centre": [{"ligand": "Br", "count": 3, "distances_Å": {"Pb–Br": 2.597}, "bond_order": 0.86, "relaxed_force_constant_N_per_m": 130, "ligand's_intrinsic_charge_e": -0.26}], "angles_degrees": {"Br–Pb–Br": [110]}, "centre's_charge_e": {"intrinsic": 0.78, "Bader": 1.19}, "centre's_intrinsic_spin_population": 0.28, "dipole_moment_D": 2.05, "highest_filled_level_eV": -7.75, "orbital_gap_eV": 2.06, "zero_point_energy_kJ_per_mol": 4.4, "entropy_at_298_K_J_per_mol_K": 389, "strongest_harmonic_infrared_bands_[cm⁻¹,km/mol]": [[185, 3], [204, 49]], "atoms_Å": "Pb 0.000 0.000 0.000; Br 1.880 -1.392 -1.129; Br 0.736 2.483 0.192; Br -0.510 -0.952 2.362"}}, {"species": "PbBr2", "name": "lead dibromide", "formula": "Br2Pb", "spin": "singlet", "spins_tried": ["singlet", "triplet"], "starts_relaxed": {"by the learned potential": 14, "by DFT, until clearly higher": 6}, "in_PBE0-D3(BJ)": {"bonds_to_the_centre": [{"ligand": "Br", "count": 2, "distances_Å": {"Pb–Br": 2.598}, "bond_order": 0.99, "relaxed_force_constant_N_per_m": 150, "ligand's_intrinsic_charge_e": -0.35}], "angles_degrees": {"Br–Pb–Br": [100]}, "centre's_charge_e": {"intrinsic": 0.71, "Bader": 1.06}, "dipole_moment_D": 4.11, "highest_filled_level_eV": -7.81, "orbital_gap_eV": 4.61, "zero_point_energy_kJ_per_mol": 2.9, "entropy_at_298_K_J_per_mol_K": 335, "strongest_harmonic_infrared_bands_[cm⁻¹,km/mol]": [[207, 48], [217, 17]], "atoms_Å": "Pb 0.000 0.000 0.000; Br -2.244 -1.223 0.469; Br 1.096 -1.700 -1.631"}}, {"species": "Br", "name": "bromine atom", "formula": "Br", "smiles": "[Br]", "spin": "doublet", "⟨S²⟩_in_ωB97M-V": 0.752}], "run_times": ["search over shapes, conformers and spins, with the learned potential OrbMol-v2, 2 runs (3 to 4 atoms): 10 to 15 s each on 4 vCPUs (AMD EPYC).", "PBE0-D3(BJ) relaxations and vibrations, in the DFT code, 3 runs (1 to 4 atoms): 7 to 984 s each on 4 vCPUs (AMD EPYC, Intel Xeon).", "single points in four functionals, with PBE0's charges and bond orders, in the DFT code, 3 runs (1 to 4 atoms): 12 to 187 s each on 4 vCPUs (AMD EPYC, Intel Xeon).", "PBE0 single points without and with spin–orbit coupling, in the DFT code, 3 runs (2 to 4 atoms): 3 to 129 s each on 4 vCPUs (AMD EPYC).", "CCSD(T) in a triple-zeta basis, and MP2 in a quadruple-zeta one, in the DFT code (4 atoms): 252 s on 16 vCPUs (AMD EPYC).", "CCSD(T) in a triple-zeta basis, and MP2 in a quadruple-zeta one, in the DFT code (3 atoms): 18 s on 8 vCPUs (AMD EPYC).", "CCSD(T) in a triple-zeta basis, and MP2 in a quadruple-zeta one, in the DFT code (1 atoms): 4 s on 4 vCPUs (AMD EPYC).", "PBE0-D3(BJ) single points of the two unrelaxed fragments, in the DFT code (3 atoms): 14 s on 4 vCPUs (AMD EPYC)."]}